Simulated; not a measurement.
{"formula": "Na3Am2(BO3)3", "space_group": "Amm2", "property": "Bader charges", "method": {"name": "r²SCAN, with Bader's analysis of the density", "program": "our DFT code", "known_error": "In our tests on over 100 crystals, our DFT code's and VASP's mean charges of an element differed by 0.01 e in the median, and by about 0.3 e at most, in perchlorates, where our DFT code's match a calculation with all the electrons."}, "notes": ["A Bader charge is not an oxidation state: in a salt it's usually smaller, and in an alloy it also counts how the atoms share the space.", "Our own script averages the atoms' charges, and gives any maximum of the density on a bond between two like atoms of a non-metal or metalloid to those atoms.", "The values leave out spin–orbit coupling.", "The remaining notes are on the crystal's structure and ground state.", "Nearly all the compounds of Am from which the hull is built are copies of like elements' compounds, so a missing competing phase is likelier than usual.", "A partly filled 5f shell has several states in r²SCAN, and a calculation can end in one that is up to 0.1 eV per atom above the lowest, with another gap and another ranking of the magnetic orders. In our tests against measurement, r²SCAN bound trivalent americium too weakly, by about 0.8 eV for each Am atom, and tetravalent by 0.4. So it can make americium divalent where it really isn't.", "The ground state's moments on americium are the spins alone, without the orbital moments that spin–orbit coupling brings. In trivalent americium, the usual kind, the orbital moment cancels the spin, so americium may really have no moment.", "r²SCAN puts the filled 5f levels of americium too high and the empty ones too low, so the real gap may be much wider than r²SCAN's, as it was by 1.5 to 2 eV in our tests of three dioxides.", "The ground state's two gaps alone don't show whether spin–orbit coupling has inverted the bands.", "With spin–orbit coupling a gap in r²SCAN is usually too narrow, unless the bands are inverted, so it needn't be nearer the real one than the gap without.", "r²SCAN can choose the wrong magnetic order, or give one to a crystal that really has none."], "values": {"mean_charges_e": {"Na": 0.89, "Am": 2.15, "B": 2.39, "O": -1.57}, "mean_basin_volumes_Å3": {"Na": 8.8, "Am": 16.7, "B": 1.7, "O": 15.3}}, "structure": {"cell": {"a": 5.081, "b": 11.242, "c": 7.08}, "sites": [["Na", "2a", 0, 0, 0], ["Na", "2a", 0, 0, 0.4215], ["Na", "2b", 0.5, 0, 0.6747], ["Am", "4e", 0.5, 0.2147, 0.3065], ["B", "2b", 0.5, 0, 0.0855], ["B", "4d", 0, 0.2186, 0.6288], ["O", "2b", 0.5, 0, 0.2811], ["O", "4d", 0, 0.1708, 0.2107], ["O", "4e", 0.5, 0.1052, 0.9887], ["O", "8f", 0.2361, 0.1614, 0.595]], "relaxed_in": "r²SCAN", "starting_structure": "a guess, made by putting other elements into another crystal's structure, with its cell estimated from like compounds, by learned potentials and a fit to DFT's volumes"}, "ground_state": {"method": "r²SCAN", "program": "our DFT code", "energy_above_hull_meV_per_atom": 14, "magnetic_order": "antiferromagnetic"}, "run_times": {"this_property": ["Our DFT code, r²SCAN single point with Bader charges (17 atoms, 192 k-points, spin-polarised): 50 s on 16 vCPUs (Intel Xeon)."]}}